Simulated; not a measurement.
{"formula": "Ba2MnPtO6", "space_group": "P-3m1", "property": "Bader charges", "method": {"name": "r²SCAN+U (U = 1.7 eV on Mn), with Bader's analysis of the density", "program": "our DFT code", "known_error": "In our tests on over 100 crystals, our DFT code's and VASP's mean charges of an element differed by 0.01 e in the median, and by about 0.3 e at most, in perchlorates, where our DFT code's match a calculation with all the electrons."}, "notes": ["A Bader charge is not an oxidation state: in a salt it's usually smaller, and in an alloy it also counts how the atoms share the space.", "Our own script averages the atoms' charges, and gives any maximum of the density on a bond between two like atoms of a non-metal or metalloid to those atoms.", "The values leave out spin–orbit coupling.", "The remaining notes are on the crystal's structure and ground state.", "In our tests on oxides, the gap in r²SCAN with a U missed measured ones by 0.5 eV on average, and was about as often too wide as too narrow.", "r²SCAN+U can choose the wrong magnetic order, or give one to a crystal that really has none."], "structure": {"cell": {"a": 5.712, "c": 5.12}, "sites": [["Ba", "2d", "1/3", "2/3", 0.2364], ["Mn", "1a", 0, 0, 0], ["Pt", "1b", 0, 0, 0.5], ["O", "6i", 0.1511, 0.8489, 0.7667]], "relaxed_in": "r²SCAN+U (U = 1.7 eV on Mn)", "starting_structure": "a calculated one from the Alexandria database"}, "values": {"mean_charges_e": {"Ba": 1.65, "Mn": 1.91, "Pt": 1.44, "O": -1.11}, "mean_basin_volumes_Å3": {"Ba": 23.6, "Mn": 6.5, "Pt": 12.6, "O": 13.1}}, "ground_state": {"method": "r²SCAN+U", "program": "our DFT code", "energy_above_hull_meV_per_atom": 16, "magnetic_order": "antiferromagnetic"}, "run_times": {"this_property": ["Our DFT code, r²SCAN+U single point with Bader charges (20 atoms, 192 k-points, spin-polarised): 36 s on 16 vCPUs (AMD EPYC)."]}}